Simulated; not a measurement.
{"property": "hyperfine couplings of a paramagnetic defect, as ESR and ENDOR would see them", "host": "4H-SiC", "formula": "SiC", "defect": "B on a site of Si next to Ge on a site of Si", "symbol": "B_Si–Ge_Si", "charge": 0, "spin_S": "1/2", "lies_on": "the hexagonal site of Si and the hexagonal site of Si", "method": "Every coupling is calculated by DFT, and not measured, in the plane-wave PAW program VASP 6.6.1 (a patched build), with the tensors as in Szász, Hornos, Marsman and Gali (Phys. Rev. B 88, 075202). Each is under its method's name: the screened hybrid HSE06; DD-PBE0, an unscreened hybrid with a share of 1/ε∞ = 0.151 of exact exchange (with ε∞ from r²SCAN in our DFT code); the meta-GGA r²SCAN; or the GGA PBEsol. With less exact exchange a trapped carrier tends to spread further. The cell has 160 sites, on r²SCAN's lattice from our DFT code, with the Γ point alone, a cutoff of 400 eV and the PAW files B, C, Ge_d_GW and Si_GW. The starting structure and the spin came from an earlier search over sites, shapes and spins, in r²SCAN and HSE06 in our DFT code. HSE06 relaxed it at that spin, aiming at forces under 0.05 eV/Å. Each method was then made self-consistent at that one structure and spin, from HSE06's orbitals. To show the one k-point's error, which is probably smaller in the hybrids, PBEsol was also run on a 2×2×2 Monkhorst–Pack mesh. The contact term includes VASP's perturbative term for the core's polarisation at B and C, which VASP finds with a GGA's potential in every method. It leaves out the frozen core's polarisation at Ge and Si. The calculation is scalar-relativistic, with no spin–orbit coupling, and so has no g shift and no orbital term. It has no vibrations either. Nuclear spins, moments and abundances are from EasySpin's table, after Stone (IAEA INDC(NDS)-0658 and 0650).", "lab_check": "For nuclei other than transition-metal guests' own, the method passed its check against 73 measured couplings of 45 centres: HSE06's median error in a coupling's size was 7%, with 65 within 30%. DD-PBE0's was 7%, r²SCAN's 10% and PBEsol's 19%. HSE06's median error in 16 measured quadrupole couplings' sizes was 8%, and 58 of 71 centres had the point group of their source's model. Signs weren't checked, and many of the measured values were read from abstracts or from others' tables. Another 8 measured centres have no finished calculation.", "known_error": "In tests in HSE06 on a few centres, the largest coupling of the atom with the most spin changed by up to 7% in a cell twice as large (5 centres, in SiC, AlN, Si₃N₄ and HfO₂), by up to 3% with a higher cutoff and finer grids (9 centres), and by under 1% when relaxed further (10). In the first two of those tests, weaker couplings changed by up to 11% and 6%. All of those were at the Γ point. For five more centres in smaller cells of InGaZnO₄, In₂O₃ and ZnO, three of them at a mean-value point, the higher cutoff and finer grids changed none by over 4%. In narrower gaps the spin reaches further, and the errors are larger: for Se⁺ in Si, in PBEsol, 512 sites on a mesh changed the nearest Si's coupling by about 20%, and a weaker one by over a factor of two. Each PAW file was tested on a few small radicals or free ions, against all-electron X2C in PySCF in the same functional, with the coupling's operator by our own code. Each isotope below has VASP's error in a for the worst test with s-like spin, and for the worst with pure p or d spin, whose a comes from polarisation alone, where there was such a test. Those errors are percentages of the all-electron HSE06 value, and a positive one lies on the side away from zero. With p or d spin, much of r²SCAN's and PBEsol's difference from HSE06 in a is this error in the core's treatment, so b and the atoms' spins compare the functionals more fairly. The field gradients weren't tested in that way. Quadrupole couplings of B, Zn, Ga, Ge and In may be somewhat off. Searching 61 defects again, with three times the random moves, found a lower state at 7 of their 183 stable charges (4%).", "definitions": "Couplings are for H = S·A·I, with the state's whole spin S, and include the sign of the isotope's magnetic moment. The isotropic part a is the contact term. The axial part b is half of the dipolar principal value of largest size, so an axial tensor has a + 2b along its axis and a − b across it. At g = 2, 28.0 MHz splits a line by 1 mT. Vzz is the electric field gradient's principal value of largest size, and η is |Vxx − Vyy|/|Vzz|. In the methods other than HSE06, b and Vzz are from the principal values whose axes lie nearest to HSE06's. An atom's spin is the net spin, in electrons, of all the space that is nearer to it than to any other atom, so a vacancy's is shared among its neighbours. The parts by angular momentum are those within its PAW sphere, which misses much of a diffuse orbital and can take in some of a neighbour's. Places are in Å from the defect's middle. They and the axes are in the Cartesian frame of the primitive cell below. A small v is a vacancy.", "structure_in_HSE06": {"in_words": "One Ge lies on a 4-fold site of Si, with 4 C at 1.96 to 1.98 Å. One B lies 0.37 Å from a 4-fold site of Si, with 3 C at 1.64 to 1.67 Å. Those two atoms are 3.07 Å apart.", "atoms_as_element_x_y_z_spin": ["Ge 1.52 0.17 -0.05 0.00", "B -1.52 -0.17 0.05 0.02", "C -0.14 -0.70 -0.66 0.05", "C -2.93 -0.67 -0.64 0.03", "C -1.50 0.13 1.69 0.03", "C 1.58 2.01 -0.72 0.00", "C 1.58 0.17 1.91 0.00", "C 3.14 -0.74 -0.71 0.00", "C -1.50 2.11 -0.75 0.59"]}, "spin_on_all_atoms_by_element": {"HSE06": {"B": 0.03, "C": 0.92, "Ge": 0.0, "Si": 0.06}, "DD-PBE0": {"B": 0.02, "C": 0.91, "Ge": 0.0, "Si": 0.07}, "r²SCAN": {"B": 0.01, "C": 0.94, "Ge": 0.0, "Si": 0.05}, "PBEsol": {"B": 0.02, "C": 0.89, "Ge": 0.0, "Si": 0.09}, "PBEsol on the mesh": {"B": 0.03, "C": 0.88, "Ge": 0.0, "Si": 0.1}}, "isotopes": {"¹¹B": {"I": "3/2", "γ/2π_MHz/T": 13.663, "Q_barn": 0.04059, "natural_abundance_percent": 80.1, "tests_on_radicals": {"with s-like spin": {"all_electron_a_in_HSE06_MHz": 375, "VASP's_error_percent": {"HSE06": 1, "r²SCAN": 2, "PBEsol": 4}}, "with pure p spin": {"all_electron_a_in_HSE06_MHz": -22.0, "VASP's_error_percent": {"HSE06": 99, "r²SCAN": -81, "PBEsol": 5}}, "VASP's_error_in_b_in_HSE06_percent": 2}}, "⁷³Ge": {"I": "9/2", "γ/2π_MHz/T": -1.49, "Q_barn": -0.19, "natural_abundance_percent": 7.73, "tests_on_radicals": {"with s-like spin": {"all_electron_a_in_HSE06_MHz": -209, "VASP's_error_percent": {"HSE06": -3, "r²SCAN": -4, "PBEsol": 0}}, "with pure p spin": {"all_electron_a_in_HSE06_MHz": -60.2, "VASP's_error_percent": {"HSE06": -12, "r²SCAN": -18, "PBEsol": 1}}, "VASP's_error_in_b_in_HSE06_percent": -1}}, "¹³C": {"I": "1/2", "γ/2π_MHz/T": 10.708, "natural_abundance_percent": 1.07, "tests_on_radicals": {"with s-like spin": {"all_electron_a_in_HSE06_MHz": 288, "VASP's_error_percent": {"HSE06": 1, "r²SCAN": 9, "PBEsol": 5}}, "with pure p spin": {"all_electron_a_in_HSE06_MHz": 83.2, "VASP's_error_percent": {"HSE06": 5, "r²SCAN": 40, "PBEsol": 19}}, "VASP's_error_in_b_in_HSE06_percent": 3}}, "²⁹Si": {"I": "1/2", "γ/2π_MHz/T": -8.465, "natural_abundance_percent": 4.6832, "tests_on_radicals": {"with s-like spin": {"all_electron_a_in_HSE06_MHz": -416, "VASP's_error_percent": {"HSE06": 1, "r²SCAN": -5, "PBEsol": 2}}, "with pure p spin": {"all_electron_a_in_HSE06_MHz": -145, "VASP's_error_percent": {"HSE06": 3, "r²SCAN": -15, "PBEsol": 8}}, "VASP's_error_in_b_in_HSE06_percent": -1}}}, "about_the_shells": "No symmetry was imposed on the runs. The approximate point group has those of the crystal's operations that keep the nearby atoms within 0.07 Å (0.2 Å in a flexible network, if its bonds match), and the main spins and their couplings within 15%, in HSE06 or on a mesh if one was run. Spins and tensors are averaged over it, since the supercell and its k-point often have less symmetry than the defect. Where they split like nuclei by more than that, the group found is too low. A shell is the nuclei of one element that lie about as far from the defect's middle and whose principal values match within about 5% of the largest, by symmetry or by chance. Its values are their mean, and its place, neighbours and axis are those of one of them. Only the defect's own atoms, those with the most spin and the most strongly coupled are given, and none that lies nearly as close to the defect's image in the next cell. The values are for one frozen structure, whose spin can be gathered on fewer atoms than ESR finds. A real centre that hops or tunnels between like distortions shows their average, and one on another of the host's sites may differ.", "approximate_point_group": "C1", "shells": [{"nucleus": "¹¹B", "count": 1, "role": "the defect's own", "place_Å": "-1.52 -0.17 0.05", "from_the_nearest_atom_with_the_most_spin_Å": 2.42, "neighbours": "3 C at 1.64 to 1.67 Å", "spin_on_each_atom": {"HSE06": 0.025, "DD-PBE0": 0.023, "r²SCAN": 0.015, "PBEsol": 0.023, "PBEsol on the mesh": 0.028}, "spin_in_its_sphere_in_HSE06": {"s": -0.001, "p": 0.002}, "isotropic_a_MHz": {"HSE06": -2.37, "DD-PBE0": -0.63, "r²SCAN": -5.56, "PBEsol": 4.46, "PBEsol on the mesh": 4.01}, "core's_part_of_a_in_HSE06_MHz": -0.07, "axial_b_MHz": {"HSE06": 1.93, "DD-PBE0": 1.78, "r²SCAN": 1.48, "PBEsol": 1.53, "PBEsol on the mesh": 1.87}, "principal_values_in_HSE06_MHz": [-4.36, -4.24, 1.48], "axis_of_b_in_HSE06": "-0.09 0.96 -0.26", "quadrupole_coupling_eQVzz/h_MHz": {"HSE06": 3.86, "DD-PBE0": 3.74, "r²SCAN": 3.76, "PBEsol": 3.4, "PBEsol on the mesh": 3.43}, "η_in_HSE06": 0.04}, {"nucleus": "⁷³Ge", "count": 1, "role": "the defect's own", "place_Å": "1.52 0.17 -0.05", "from_the_nearest_atom_with_the_most_spin_Å": 3.66, "neighbours": "4 C at 1.96 to 1.98 Å", "spin_on_each_atom": {"HSE06": 0.0, "DD-PBE0": 0.0, "r²SCAN": 0.0, "PBEsol": 0.0, "PBEsol on the mesh": 0.001}, "isotropic_a_MHz": {"HSE06": 0.83, "DD-PBE0": 0.87, "r²SCAN": 1.09, "PBEsol": 0.98, "PBEsol on the mesh": 0.73}, "axial_b_MHz": {"HSE06": -0.07, "DD-PBE0": -0.07, "r²SCAN": -0.05, "PBEsol": -0.1, "PBEsol on the mesh": -0.12}, "principal_values_in_HSE06_MHz": [0.94, 0.86, 0.69], "axis_of_b_in_HSE06": "0.98 0.15 0.12", "quadrupole_coupling_eQVzz/h_MHz": {"PBEsol": -4.61, "PBEsol on the mesh": -6.25}, "η_in_HSE06": 0.22}, {"nucleus": "¹³C", "count": 1, "role": "the one with the most spin in HSE06", "place_Å": "-1.50 2.11 -0.75", "neighbours": "3 Si at 1.86 Å", "spin_on_each_atom": {"HSE06": 0.588, "DD-PBE0": 0.55, "r²SCAN": 0.564, "PBEsol": 0.44, "PBEsol on the mesh": 0.457}, "spin_in_its_sphere_in_HSE06": {"s": 0.022, "p": 0.298}, "isotropic_a_MHz": {"HSE06": 81.7, "DD-PBE0": 72.7, "r²SCAN": 122, "PBEsol": 55.0, "PBEsol on the mesh": 58.1}, "core's_part_of_a_in_HSE06_MHz": -60.1, "axial_b_MHz": {"HSE06": 52.6, "DD-PBE0": 49.8, "r²SCAN": 52.3, "PBEsol": 39.5, "PBEsol on the mesh": 40.8}, "principal_values_in_HSE06_MHz": [187, 29.2, 29.2], "axis_of_b_in_HSE06": "-0.02 0.95 -0.31"}, {"nucleus": "²⁹Si", "count": 1, "place_Å": "-3.06 2.85 -0.06", "from_the_nearest_atom_with_the_most_spin_Å": 1.86, "neighbours": "4 C at 1.86 to 1.90 Å", "spin_on_each_atom": {"HSE06": 0.007, "DD-PBE0": 0.008, "r²SCAN": 0.004, "PBEsol": 0.01, "PBEsol on the mesh": 0.01}, "spin_in_its_sphere_in_HSE06": {"s": -0.003, "p": -0.006, "d": 0.01}, "isotropic_a_MHz": {"HSE06": 28.7, "DD-PBE0": 25.6, "r²SCAN": 27.3, "PBEsol": 18.5, "PBEsol on the mesh": 17.7}, "axial_b_MHz": {"HSE06": 0.75, "DD-PBE0": 0.61, "r²SCAN": 0.69, "PBEsol": 0.29, "PBEsol on the mesh": 0.18}, "principal_values_in_HSE06_MHz": [30.2, 28.6, 27.3]}, {"nucleus": "²⁹Si", "count": 1, "place_Å": "0.06 2.86 -0.06", "from_the_nearest_atom_with_the_most_spin_Å": 1.86, "neighbours": "4 C at 1.86 to 1.89 Å", "spin_on_each_atom": {"HSE06": 0.007, "DD-PBE0": 0.007, "r²SCAN": 0.004, "PBEsol": 0.009, "PBEsol on the mesh": 0.01}, "spin_in_its_sphere_in_HSE06": {"s": -0.003, "p": -0.007, "d": 0.01}, "isotropic_a_MHz": {"HSE06": 26.8, "DD-PBE0": 24.0, "r²SCAN": 25.9, "PBEsol": 17.7, "PBEsol on the mesh": 17.9}, "axial_b_MHz": {"HSE06": 0.73, "DD-PBE0": 0.59, "r²SCAN": 0.62, "PBEsol": 0.21, "PBEsol on the mesh": 0.23}, "principal_values_in_HSE06_MHz": [28.3, 26.5, 25.8], "axis_of_b_in_HSE06": "-0.07 0.95 -0.30"}, {"nucleus": "²⁹Si", "count": 1, "place_Å": "-1.50 1.95 -2.60", "from_the_nearest_atom_with_the_most_spin_Å": 1.86, "neighbours": "4 C at 1.86 to 1.89 Å", "spin_on_each_atom": {"HSE06": 0.005, "DD-PBE0": 0.006, "r²SCAN": 0.003, "PBEsol": 0.008, "PBEsol on the mesh": 0.008}, "spin_in_its_sphere_in_HSE06": {"s": -0.003, "p": -0.007, "d": 0.009}, "isotropic_a_MHz": {"HSE06": 25.7, "DD-PBE0": 22.9, "r²SCAN": 24.8, "PBEsol": 16.8, "PBEsol on the mesh": 17.4}, "axial_b_MHz": {"HSE06": 0.59, "DD-PBE0": 0.45, "r²SCAN": 0.49, "PBEsol": 0.09, "PBEsol on the mesh": 0.13}, "principal_values_in_HSE06_MHz": [26.9, 25.2, 25.0], "axis_of_b_in_HSE06": "-0.01 0.94 -0.34"}, {"nucleus": "¹³C", "count": 1, "place_Å": "-3.04 4.64 -0.70", "from_the_nearest_atom_with_the_most_spin_Å": 2.96, "neighbours": "4 Si at 1.89 to 1.90 Å", "spin_on_each_atom": {"HSE06": 0.055, "DD-PBE0": 0.057, "r²SCAN": 0.058, "PBEsol": 0.059, "PBEsol on the mesh": 0.049}, "spin_in_its_sphere_in_HSE06": {"s": 0.003, "p": 0.033}, "isotropic_a_MHz": {"HSE06": 12.9, "DD-PBE0": 11.4, "r²SCAN": 16.7, "PBEsol": 8.85, "PBEsol on the mesh": 11.6}, "core's_part_of_a_in_HSE06_MHz": -6.78, "axial_b_MHz": {"HSE06": 6.25, "DD-PBE0": 6.46, "r²SCAN": 6.59, "PBEsol": 6.46, "PBEsol on the mesh": 5.14}, "principal_values_in_HSE06_MHz": [25.4, 6.76, 6.54], "axis_of_b_in_HSE06": "-0.29 0.95 -0.15"}, {"nucleus": "¹³C", "count": 1, "place_Å": "0.04 4.64 -0.70", "from_the_nearest_atom_with_the_most_spin_Å": 2.96, "neighbours": "4 Si at 1.88 to 1.89 Å", "spin_on_each_atom": {"HSE06": 0.042, "DD-PBE0": 0.043, "r²SCAN": 0.044, "PBEsol": 0.046, "PBEsol on the mesh": 0.048}, "spin_in_its_sphere_in_HSE06": {"s": 0.003, "p": 0.025}, "isotropic_a_MHz": {"HSE06": 13.3, "DD-PBE0": 12.0, "r²SCAN": 15.5, "PBEsol": 9.52, "PBEsol on the mesh": 11.3}, "core's_part_of_a_in_HSE06_MHz": -4.91, "axial_b_MHz": {"HSE06": 4.69, "DD-PBE0": 4.86, "r²SCAN": 5.03, "PBEsol": 4.98, "PBEsol on the mesh": 5.18}, "principal_values_in_HSE06_MHz": [22.7, 8.73, 8.48], "axis_of_b_in_HSE06": "0.23 0.96 -0.16"}], "agreement_between_methods": {"about": "Each is against HSE06. The overlap is 1 − Σ|s − s′|/Σ(|s| + |s′|) over all atoms, and is 1 where their spins are the same. The counts and the mean are over the shells above that have a principal value of 5 MHz or more in HSE06, and the mean is of the changes' sizes, in the principal value whose axis lies nearest to that of HSE06's largest.", "DD-PBE0": {"overlap_of_the_atoms'_spins": 0.96, "shells_with_the_same_sign_of_a": "6 of 6", "same_strongest_shell": true, "mean_change_in_the_largest_principal_value_percent": 8}, "r²SCAN": {"overlap_of_the_atoms'_spins": 0.96, "shells_with_the_same_sign_of_a": "6 of 6", "same_strongest_shell": true, "mean_change_in_the_largest_principal_value_percent": 11}, "PBEsol": {"overlap_of_the_atoms'_spins": 0.85, "shells_with_the_same_sign_of_a": "6 of 6", "same_strongest_shell": true, "mean_change_in_the_largest_principal_value_percent": 28}}, "host_crystal": {"space_group": "P6_3mc", "primitive_cell_Å": ["3.0779 0.0000 0.0000", "-1.5390 2.6655 0.0000", "0.0000 0.0000 10.0772"], "supercell_matrix": [[0, 4, 0], [2, -1, -1], [-5, -2, 0]], "nearest_image_Å": 12.3}, "run_times": ["a rough start in PBEsol or PBEsol+U, an HSE06 relaxation, and the couplings in HSE06 and then in the three other methods, and in PBEsol on a mesh, in VASP (160 atoms): 3,465 s on 16 vCPUs (AMD EPYC)."]}